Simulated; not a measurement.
{"material": "amorphous SiO₂/largely crystalline HfO₂ with an oxide layer of 50% B and 50% Sc", "family": "dipole layers between amorphous silica and largely crystalline hafnia", "design": {"dopant": "B", "codopant": "Sc", "share": 50}, "added_cations_1e14_per_cm2": {"B": 3.63, "Sc": 3.63}, "method": "Learned potentials made this structure. NEP89 quenched the two films, and PET-MAD relaxed them, and then, with every mass set to 25 u, melted the middle of the stack at 5000 K, held it at 3200 K for 4.5 ps, cooled it to 1400 K in 9 ps and then to 100 K, and relaxed it. r²SCAN at 500 eV (PAW, Γ point, dipole correction) then relaxed it for up to 12 steps, towards 0.12 eV/Å. Atoms tagged 0 stayed where the potentials put them, and those tagged 2 moved as one body. The undoped stacks' and crystalline oxides' values were calculated beforehand in the DFT code, with the same PAW files. A threshold shift is the vacuum step of a blank, which is the same stack with a layer of HfO₂, less this stack's.", "check_against_measurements": "This method missed its check: for six elements, differences between mean shifts were 0.32 V off, where 0.25 was allowed and predicting no change gives 0.44. That supports a large change's direction, and not its size. The other quantities are unchecked. No measured shift was compared for B. Measured with Sc alone, in other stacks: −0.05 V for a whole film of its oxide, with fixed charge taken out (Adachi et al., ECS Transactions 11(4), 157, 2007).", "limits": "There is no silicon channel, gate metal or fixed charge, and the layer was put at the interface by hand. The potentials have no explicit long-range electrostatics. PET-MAD's energies favour large dipoles more than r²SCAN's do, so it probably exaggerates differences between layers. The slab's free faces can set its gap. The melt's height is fixed by an assumed volume for each oxide, which the added thickness mostly repeats.", "note": "This is one small glass. Its step scatters from glass to glass by 0.6 to 1.2 V, depending on the layer, so only the mean of many is a prediction. A state's shares are as the DFT code divides it among the atoms, and another division would give other shares.", "zero_of_the_shifts": "The blank only adds HfO₂ to HfO₂, which should shift nothing, yet its vacuum step lies 0.26 ± 0.05 V from that of the stack with no layer, for an unknown cause. So the zero of these shifts is unsure by about that much, and those from the blank were mostly more negative than the measured ones. This layer's mean shift is negative from the blank and positive from the stack with no layer, so the calculation doesn't show which way it moves a threshold.", "threshold_shift_of_all_cells_V": {"mean": -0.208, "standard_error": 0.075, "cells": 126, "mean_from_the_stack_with_no_layer": 0.061}, "r2SCAN": {"vacuum_step_hafnia_less_silica_eV": -0.569, "slab_gap_eV": 3.928, "highest_filled_state_shares": {"Si": 0.0, "O": 0.94, "Hf": 0.06, "B": 0.0, "Sc": 0.0}, "lowest_empty_state_shares": {"Si": 0.02, "O": 0.27, "Hf": 0.22, "B": 0.01, "Sc": 0.48}, "threshold_shift_V": -0.904, "largest_force_left_eV_per_angstrom": 0.105, "dopants": {"B": {"effective_coordination_number": 2.94, "oxygen_bond_angstrom": 1.37, "share_of_its_oxygens_on_Si": 0.25, "share_of_its_oxygens_on_Hf": 0.58}, "Sc": {"effective_coordination_number": 4.36, "oxygen_bond_angstrom": 2.061, "share_of_its_oxygens_on_Si": 0.11, "share_of_its_oxygens_on_Hf": 0.84}}, "Si_O_Si_bridges": 44, "oxygens_on_one_Si": 8, "O_O_bonds": 0}, "structure_from_the_learned_potentials": {"cell_angstrom": [10.5, 10.5, 29.0], "elements": "Si Si O O O O O Si O O Si O O O Si O O O Si O O Si Si O O O O Si O O O O Si O Si O Si O Si O O O O O Si O Si Si Si O O Si Si O O O O O O Si O O O O O Si O Si Si O Si O O O O Hf O Hf Hf Hf O O O O O O Hf Hf Hf O O O Hf Hf Hf O O O O O Hf O O O O Hf Hf O O Hf O Hf O O O Hf Hf O O O Hf Hf O O Hf O Hf Hf O Hf O Hf O O O O O O O O O O O O O O B Sc B O O O O O Sc O O O O Sc B O Sc B", "tags": "00011101010000001100100100011011000111101101111110000000010110110001011022212212211211211212211211212222111122221212121212111122212211111111222211111111111111111111", "positions_angstrom": [[7.484, 8.54, 6.403], [7.099, 0.85, 6.392], [1.597, 6.34, 6.061], [6.093, 0.257, 12.48], [5.478, 4.18, 12.377], [8.55, 0.149, 11.593], [4.735, 9.194, 9.07], [0.286, 7.081, 12.029], [6.748, 2.186, 5.526], [0.664, 0.094, 11.288], [2.865, 2.581, 6.528], [6.34, 3.605, 7.636], [8.898, 7.745, 6.45], [1.711, 3.65, 6.092], [1.023, 4.974, 6.703], [5.766, 0.5, 7.292], [3.568, 3.099, 13.383], [9.789, 2.961, 11.576], [5.43, 6.338, 6.167], [4.28, 2.982, 5.888], [7.023, 2.352, 11.136], [6.027, 9.98, 8.542], [9.657, 0.68, 8.222], [5.046, 5.949, 14.24], [5.428, 6.012, 7.782], [2.886, 7.628, 8.018], [1.308, 4.886, 8.305], [3.84, 4.089, 12.143], [1.138, 6.535, 10.691], [9.919, 5.189, 6.511], [6.635, 0.219, 9.819], [6.562, 10.386, 16.479], [6.574, 5.019, 8.419], [10.076, 2.051, 9.016], [5.82, 3.424, 6.095], [1.476, 3.157, 10.27], [7.054, 0.719, 11.292], [4.097, 9.956, 14.626], [3.548, 6.492, 13.85], [6.456, 7.503, 5.737], [3.018, 1.1, 10.468], [9.878, 4.684, 9.792], [7.07, 8.876, 7.951], [1.218, 2.085, 14.041], [6.736, 3.903, 11.38], [6.552, 4.745, 10.012], [9.432, 4.222, 12.518], [2.257, 10.374, 11.226], [9.767, 9.837, 10.914], [3.097, 2.569, 8.128], [2.08, 8.963, 5.932], [1.762, 10.338, 6.762], [2.645, 7.499, 6.413], [8.332, 1.097, 7.412], [2.472, 10.2, 8.206], [7.482, 9.965, 5.592], [10.321, 6.966, 8.462], [2.574, 8.975, 10.453], [4.007, 6.961, 5.724], [0.498, 5.821, 9.389], [3.164, 5.522, 12.539], [2.395, 1.121, 6.008], [9.548, 9.982, 9.304], [3.838, 3.587, 10.592], [0.201, 0.15, 7.092], [9.241, 6.435, 7.34], [7.943, 5.784, 8.032], [10.394, 3.167, 10.1], [3.154, 8.936, 8.94], [9.844, 8.289, 11.408], [2.871, 2.563, 9.754], [5.884, 4.93, 5.439], [5.556, 4.115, 21.544], [5.558, 7.616, 21.538], [8.084, 0.622, 21.738], [0.496, 7.461, 15.532], [8.081, 7.62, 21.735], [4.3, 0.616, 23.122], [6.152, 10.217, 18.429], [9.549, 4.118, 23.133], [2.83, 7.612, 21.729], [5.448, 8.23, 18.089], [0.866, 7.575, 13.445], [0.309, 0.628, 21.54], [9.327, 2.254, 16.3], [0.822, 3.764, 15.744], [4.301, 4.114, 23.127], [6.122, 0.059, 14.49], [2.381, 10.308, 18.128], [5.59, 2.368, 23.501], [7.14, 4.411, 15.251], [0.305, 4.116, 21.55], [9.55, 7.619, 23.122], [5.259, 3.848, 14.728], [0.028, 4.55, 19.379], [3.15, 2.362, 23.556], [9.93, 2.593, 19.376], [6.942, 9.234, 20.019], [0.341, 9.37, 23.484], [7.745, 8.235, 17.609], [1.718, 9.366, 22.017], [0.307, 7.614, 21.54], [2.834, 0.619, 21.731], [3.151, 9.364, 23.542], [6.283, 6.829, 16.37], [9.821, 0.601, 19.541], [2.6, 5.18, 17.018], [6.767, 6.203, 19.837], [8.4, 5.874, 23.555], [9.553, 0.62, 23.125], [5.56, 0.626, 21.542], [1.714, 2.366, 22.03], [1.565, 5.939, 19.941], [5.589, 9.367, 23.489], [5.35, 1.843, 14.822], [6.966, 5.868, 22.027], [0.675, 2.239, 17.357], [8.081, 4.119, 21.747], [9.287, 6.25, 15.28], [3.151, 5.869, 23.553], [0.833, 7.626, 19.014], [6.968, 9.37, 22.025], [1.588, 3.859, 18.233], [7.962, 0.735, 18.594], [8.182, 7.671, 19.49], [2.236, 1.221, 16.487], [4.298, 7.613, 23.117], [1.713, 5.863, 22.029], [8.402, 9.369, 23.553], [9.054, 4.295, 15.971], [0.34, 5.87, 23.501], [6.966, 2.37, 22.032], [1.991, 9.105, 19.784], [0.85, 6.313, 17.237], [7.454, 8.489, 14.207], [3.888, 3.946, 16.056], [3.781, 5.994, 18.286], [9.65, 6.388, 19.458], [9.768, 8.989, 19.482], [10.373, 0.317, 17.613], [8.402, 2.368, 23.561], [5.589, 5.867, 23.494], [0.342, 2.366, 23.504], [2.83, 4.115, 21.744], [2.529, 6.398, 15.146], [2.818, 10.27, 12.769], [6.491, 7.74, 17.296], [3.037, 1.488, 14.643], [3.518, 9.342, 13.549], [9.616, 8.993, 15.307], [1.478, 1.234, 19.151], [1.44, 8.673, 17.155], [10.02, 5.693, 12.382], [4.278, 0.211, 18.463], [8.654, 0.428, 16.598], [8.206, 0.171, 14.513], [7.853, 4.521, 12.381], [3.636, 8.025, 13.277], [9.251, 4.514, 17.823], [4.921, 6.897, 19.554], [0.563, 3.103, 14.54], [9.851, 3.65, 13.985], [7.166, 6.529, 14.734], [8.498, 9.309, 14.587]]}, "structure_after_r2SCAN": {"cell_angstrom": [10.5, 10.5, 29.0], "elements": "Si Si O O O O O Si O O Si O O O Si O O O Si O O Si Si O O O O Si O O O O Si O Si O Si O Si O O O O O Si O Si Si Si O O Si Si O O O O O O Si O O O O O Si O Si Si O Si O O O O Hf O Hf Hf Hf O O O O O O Hf Hf Hf O O O Hf Hf Hf O O O O O Hf O O O O Hf Hf O O Hf O Hf O O O Hf Hf O O O Hf Hf O O Hf O Hf Hf O Hf O Hf O O O O O O O O O O O O O O B Sc B O O O O O Sc O O O O Sc B O Sc B", "tags": "00011101010000001100100100011011000111101101111110000000010110110001011022212212211211211212211211212222111122221212121212111122212211111111222211111111111111111111", "positions_angstrom": [[7.484, 8.54, 6.403], [7.099, 0.85, 6.392], [1.597, 6.34, 6.061], [6.064, 0.217, 12.42], [5.49, 4.153, 12.342], [8.545, 0.133, 11.572], [4.735, 9.194, 9.07], [0.301, 7.083, 11.99], [6.748, 2.186, 5.526], [0.657, 0.092, 11.26], [2.865, 2.581, 6.528], [6.34, 3.605, 7.636], [8.898, 7.745, 6.45], [1.711, 3.65, 6.092], [1.023, 4.974, 6.703], [5.766, 0.5, 7.292], [3.552, 3.112, 13.33], [9.782, 2.96, 11.556], [5.43, 6.338, 6.167], [4.28, 2.982, 5.888], [7.047, 2.342, 11.137], [6.027, 9.98, 8.542], [9.657, 0.68, 8.222], [5.057, 5.914, 14.167], [5.428, 6.012, 7.782], [2.886, 7.628, 8.018], [1.308, 4.886, 8.305], [3.854, 4.086, 12.098], [1.162, 6.53, 10.663], [9.919, 5.189, 6.511], [6.65, 0.239, 9.789], [6.55, 10.391, 16.412], [6.574, 5.019, 8.419], [10.076, 2.051, 9.016], [5.82, 3.424, 6.095], [1.482, 3.16, 10.266], [7.055, 0.709, 11.276], [4.114, 9.924, 14.583], [3.57, 6.474, 13.78], [6.456, 7.503, 5.737], [3.012, 1.093, 10.458], [9.878, 4.679, 9.771], [7.07, 8.876, 7.951], [1.232, 2.06, 13.96], [6.755, 3.892, 11.368], [6.564, 4.736, 10.003], [9.444, 4.232, 12.492], [2.247, 10.369, 11.214], [9.763, 9.83, 10.896], [3.097, 2.569, 8.128], [2.08, 8.963, 5.932], [1.762, 10.338, 6.762], [2.645, 7.499, 6.413], [8.332, 1.097, 7.412], [2.472, 10.2, 8.206], [7.482, 9.965, 5.592], [10.321, 6.966, 8.462], [2.565, 8.967, 10.445], [4.007, 6.961, 5.724], [0.496, 5.816, 9.382], [3.188, 5.531, 12.452], [2.395, 1.121, 6.008], [9.543, 9.972, 9.286], [3.86, 3.58, 10.548], [0.201, 0.15, 7.092], [9.241, 6.435, 7.34], [7.943, 5.784, 8.032], [10.4, 3.167, 10.095], [3.154, 8.936, 8.94], [9.845, 8.278, 11.367], [2.874, 2.556, 9.751], [5.884, 4.93, 5.439], [5.602, 4.055, 21.413], [5.605, 7.556, 21.406], [8.13, 0.562, 21.607], [0.513, 7.44, 15.473], [8.127, 7.56, 21.604], [4.346, 0.555, 22.99], [6.161, 10.207, 18.363], [9.596, 4.058, 23.002], [2.876, 7.552, 21.597], [5.43, 8.222, 18.001], [0.901, 7.583, 13.384], [0.355, 0.568, 21.409], [9.357, 2.222, 16.192], [0.862, 3.729, 15.68], [4.347, 4.053, 22.996], [6.123, 0.031, 14.441], [2.418, 10.258, 18.025], [5.636, 2.308, 23.37], [7.149, 4.381, 15.202], [0.352, 4.056, 21.419], [9.596, 7.559, 22.991], [5.274, 3.825, 14.687], [0.057, 4.502, 19.283], [3.196, 2.301, 23.425], [9.973, 2.534, 19.261], [6.98, 9.187, 19.899], [0.388, 9.31, 23.353], [7.725, 8.229, 17.497], [1.764, 9.306, 21.886], [0.354, 7.554, 21.408], [2.88, 0.559, 21.6], [3.197, 9.304, 23.411], [6.262, 6.788, 16.303], [9.832, 0.544, 19.453], [2.602, 5.118, 16.924], [6.792, 6.161, 19.691], [8.446, 5.814, 23.424], [9.599, 0.56, 22.994], [5.607, 0.566, 21.411], [1.76, 2.306, 21.899], [1.604, 5.885, 19.816], [5.636, 9.307, 23.358], [5.367, 1.826, 14.71], [7.012, 5.808, 21.895], [0.688, 2.192, 17.28], [8.127, 4.059, 21.616], [9.284, 6.22, 15.212], [3.198, 5.808, 23.422], [0.858, 7.572, 18.924], [7.015, 9.31, 21.894], [1.612, 3.8, 18.154], [7.972, 0.717, 18.507], [8.208, 7.623, 19.36], [2.25, 1.164, 16.398], [4.345, 7.553, 22.985], [1.76, 5.803, 21.898], [8.449, 9.309, 23.422], [9.059, 4.266, 15.909], [0.386, 5.81, 23.37], [7.012, 2.31, 21.901], [2.048, 9.033, 19.662], [0.853, 6.256, 17.144], [7.454, 8.453, 14.155], [3.877, 3.857, 15.988], [3.792, 5.951, 18.165], [9.674, 6.337, 19.356], [9.795, 8.939, 19.369], [10.374, 0.275, 17.519], [8.448, 2.308, 23.429], [5.636, 5.807, 23.362], [0.388, 2.305, 23.372], [2.876, 4.055, 21.613], [2.545, 6.358, 15.061], [2.807, 10.246, 12.747], [6.469, 7.728, 17.203], [3.051, 1.49, 14.598], [3.528, 9.318, 13.51], [9.625, 8.961, 15.229], [1.504, 1.161, 19.042], [1.453, 8.628, 17.041], [10.036, 5.697, 12.336], [4.295, 0.216, 18.386], [8.662, 0.406, 16.52], [8.205, 0.139, 14.44], [7.864, 4.53, 12.362], [3.659, 8.009, 13.218], [9.255, 4.454, 17.751], [4.942, 6.842, 19.44], [0.591, 3.08, 14.478], [9.885, 3.656, 13.938], [7.187, 6.499, 14.679], [8.498, 9.277, 14.524]]}, "run_times": ["melt and quench of 2 cells with the learned potential PET-MAD, 64 runs (164 atoms): 2,344 to 6,112 s each on 4 vCPUs (AMD EPYC, Intel Xeon).", "r²SCAN relaxation, 128 runs (164 atoms): 100 to 1,274 s each on 16 vCPUs (AMD EPYC, Intel Xeon).", "HSE06 single point, 4 runs (164 atoms): 484 to 896 s each on 16 vCPUs (AMD EPYC, Intel Xeon)."]}